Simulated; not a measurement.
{"formula": "NbNi3", "space_group": "Pmmn", "property": "the formation energy and the cohesive energy", "method": {"name": "the RPA on formation and cohesion, starting from the crystal as relaxed in r²SCAN", "program": "VASP 6.6.1", "as_run": ["VASP calculated the energy by the RPA, with exact exchange, on r²SCAN's orbitals, for the structure that r²SCAN relaxed, and moved no atom."], "by_quantity": ["formation energy, cohesive energy: RPA"], "in_general": "Exact exchange plus correlation in the random-phase approximation (RPA), on r²SCAN's orbitals, for the relaxed crystal, its elements and most free atoms, without vibrations. It takes metals and magnets. In our tests it missed 41 measured formation enthalpies by 0.05 eV per atom on average, and r²SCAN by 0.07. Twelve light insulators' cohesive energies were 0.1 to 0.4 eV per atom below the measurements in Goldzak et al. (2022). VASP gives the exchange and correlation energies. In a second check, our DFT code repeats them for the crystal and most elements, but no free atom. Our own scripts combine and extrapolate runs with several cutoffs, k-meshes, boxes and frozen cores.", "caveats": ["The error is judged from the changes with the k-mesh and from tests against a second program. The cohesive energy's error also has an allowance for the free atoms, which is largest, and partly a guess, for an open d shell. Both errors leave out the RPA's own error.", "The RPA's orbitals, r²SCAN's and not PBEsol's, were chosen here partly because they matched measured energies and volumes slightly better, in tests that may have included this crystal."]}, "notes": ["VASP calculated the energy by the RPA, with exact exchange, on r²SCAN's orbitals, for the structure that r²SCAN relaxed, and moved no atom.", "The error is judged from the changes with the k-mesh and from tests against a second program. The cohesive energy's error also has an allowance for the free atoms, which is largest, and partly a guess, for an open d shell. Both errors leave out the RPA's own error. Between two forms of one formula the elements cancel, which usually leaves an error of 0.01 to 0.025 eV per atom. The calculations went as far as 48 k-points for NbNi₃."], "structure": {"origin_choice": 2, "cell": {"a": 4.216, "b": 5.062, "c": 4.512}, "sites": [["Nb", "2a", 0.25, 0.25, 0.1505], ["Ni", "2b", 0.25, 0.75, 0.1833], ["Ni", "4e", 0.25, 0.001, 0.6583]], "relaxed_in": "r²SCAN", "starting_structure": "a measured one from the Crystallography Open Database"}, "values": {"formation_energy_by_the_RPA_in_eV_per_atom": -0.27, "cohesive_energy_by_the_RPA_in_eV_per_atom": 5.2}, "notes_on_the_results": {"notes": ["Formation energy by the RPA: −0.27 ± 0.05 eV per atom, from bcc Nb (space group Im-3m) and ferromagnetic fcc Ni (space group Fm-3m), whose energies were found beforehand. r²SCAN makes the moments of metallic Ni too large, so the magnetic part of its energy is the RPA's on PBEsol's orbitals, which in VASP changes the metal's energy by only 0.001 eV for each Ni atom. Solid Nb and Ni are as r²SCAN+rVV10 relaxed them.", "r²SCAN itself gives a formation energy of −0.281 eV per atom.", "Cohesive energy by the RPA: 5.20 ± 0.46 eV per atom, from free atoms, without zero-point motion. For comparison, it gives 7.0 ± 0.3 for bcc Nb and 4.3 ± 0.6 for ferromagnetic fcc Ni, in eV per atom.", "r²SCAN itself gives a cohesive energy of 5.38 eV per atom. On the same structure as the RPA, exact exchange alone gives −3.1 eV per atom, so that without correlation the crystal wouldn't be bound."], "on_the_method": {"uncertainty_of_the_calculation": {"formation energy": "0.05 eV per atom", "cohesive energy": "0.46 eV per atom"}}}, "run_times": {"this_calculation": ["Choice of k-meshes: 1 s on 4 vCPUs (Intel Xeon).", "VASP, r²SCAN ground state (8 atoms, 3,888 k-points): 22 min on 16 vCPUs (AMD EPYC).", "VASP, RPA@r²SCAN total energy with its ground state (8 atoms, 2×2×2 k-mesh, 460 eV cutoff, all bands, 307 eV response cutoff): 32 min on 32 vCPUs (AMD EPYC).", "VASP, RPA@r²SCAN total energy at reduced cutoffs with its ground state (8 atoms, 2×2×2 k-mesh, 380 eV cutoff, bands to 220 eV, 150 eV response cutoff): 5.2 min on 16 vCPUs (AMD EPYC).", "VASP, RPA@r²SCAN total energy at reduced cutoffs with its ground state, 2 runs (8 atoms, 380 eV cutoff, bands to 220 eV, 150 eV response cutoff): 10 min (3×3×3 k-mesh) and 30 min (48 k-points) on 32 vCPUs.", "Together these used 45 vCPU-hours."]}}